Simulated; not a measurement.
{"series": "Reduction of M(IV) with 1 × fluoride, at a net charge of −1, to M(III), with a proton for each electron", "what_changes": "the element M", "about": "These values are gathered from the members' own records, and the series may have further members that aren't given here. A pair of members is compared in the methods that have both. The methods disagree on it if two put it in opposite orders, each by more than any stated margin, and it's otherwise too close to tell if one is within that margin. Signs are counted likewise. A percentage is null where the mean size is within the margin. Agreement between methods doesn't show that they're right.", "quantities": [{"quantity": "standard potential against the hydrogen electrode, in V, with 12 outer waters", "methods_and_checks": ["Single points in def2-TZVPD and SMD water, with any CCSD(T) in a local approximation (DLPNO) and near its basis limit, on B3LYP-D4's structures and vibrations of the lowest forms that a learned potential proposed, at 25 °C. Any CCSD(T) has ωB97M-V's outer waters. All methods share their arrangements, which scatter by about 6 kJ/mol a solute, so small differences between members may be chance. Against 76 potentials that were measured, or follow from measured constants, ωB97M-V's values with 12 outer waters were 0.20 V off on average (34% of their mean size), with a mean error of +0.12. The other methods' average misses were: PBE0-D3(BJ) 0.19, r²SCAN-D4 0.31, CCSD(T) 0.08 (on 12). Between like-charged cases that differ only in the ion or the ligand, the 104 changes were off by 35% of their measured mean size, and 96% of the 83 of 0.2 V or more had the right sign. Within one oxidation state, the 46 changes were off by 14% of their measured mean size, and 100% of the 35 of 0.2 V or more had the right sign. The check of ωB97M-V, whose marks were 0.3 V, 50% and 85%, was passed."], "members": [{"member": "Ti", "note": "[TiF(OH)₄(H₂O)]⁻ + H⁺ + e⁻ ⇌ [TiF(OH)₃(H₂O)₂]⁻.", "ωB97M-V": -0.31, "PBE0-D3(BJ)": -0.43, "r²SCAN-D4": -0.98}, {"member": "Mo", "note": "[MoF(OH)₄(H₂O)]⁻ + H⁺ + e⁻ ⇌ [MoF(OH)₃(H₂O)₂]⁻.", "ωB97M-V": 0.03, "PBE0-D3(BJ)": -0.04, "r²SCAN-D4": -0.28}, {"member": "Ru", "note": "[RuF(OH)₄(H₂O)]⁻ + H⁺ + e⁻ ⇌ [RuF(OH)₃(H₂O)₂]⁻. Its record lists a doubt.", "ωB97M-V": 0.81, "PBE0-D3(BJ)": 0.53, "r²SCAN-D4": 0.09}], "agreement": {"margin": 0.05, "all methods": {"on_each_member's_sign": {"agree": 2, "disagree": 0, "too_close_to_tell": 1}, "on_each_pair's_order": {"agree": 3, "disagree": 0}}, "PBE0-D3(BJ) against ωB97M-V": {"on_each_member's_sign": {"agree": 2, "disagree": 0, "too_close_to_tell": 1}, "on_each_pair's_order": {"agree": 3, "disagree": 0}, "mean_difference": -0.157, "mean_absolute_difference_as_percent_of_the_mean_size": 40.9, "mean_absolute_difference_in_changes_between_members_as_percent_of_their_mean_size": 18.8}, "r²SCAN-D4 against ωB97M-V": {"on_each_member's_sign": {"agree": 2, "disagree": 0, "too_close_to_tell": 1}, "on_each_pair's_order": {"agree": 3, "disagree": 0}, "mean_difference": -0.567, "mean_absolute_difference_as_percent_of_the_mean_size": 147.8, "mean_absolute_difference_in_changes_between_members_as_percent_of_their_mean_size": 36.6}}}, {"quantity": "standard potential against the hydrogen electrode, in V, with no outer waters", "methods_and_checks": ["Single points in def2-TZVPD and SMD water, with any CCSD(T) in a local approximation (DLPNO) and near its basis limit, on B3LYP-D4's structures and vibrations of the lowest forms that a learned potential proposed, at 25 °C. Each species' form was chosen by ωB97M-V, allowing for outer waters, and so needn't be its lowest without them, or in another method. Against 76 potentials that were measured, or follow from measured constants, ωB97M-V's values with no outer waters were 0.47 V off on average (83% of their mean size), with a mean error of +0.43. The other methods' average misses were: PBE0-D3(BJ) 0.36, r²SCAN-D4 0.27, LC-ωPBE-D3(BJ) 0.44, CCSD(T) 0.29 (on 12). Between like-charged cases that differ only in the ion or the ligand, the 104 changes were off by 29% of their measured mean size, and 99% of the 83 of 0.2 V or more had the right sign. Within one oxidation state, the 46 changes were off by 18% of their measured mean size, and 100% of the 35 of 0.2 V or more had the right sign. The check of ωB97M-V, whose marks were 0.3 V, 50% and 85%, was missed."], "members": [{"member": "Ti", "note": "[TiF(OH)₄]⁻ + H₂O + H⁺ + e⁻ ⇌ [TiF(OH)₃(H₂O)₂]⁻.", "ωB97M-V": -0.55, "PBE0-D3(BJ)": -0.77, "r²SCAN-D4": -1.21, "LC-ωPBE-D3(BJ)": -0.51}, {"member": "Mo", "note": "[MoF(OH)₄(H₂O)]⁻ + H⁺ + e⁻ ⇌ [MoF(OH)₃(H₂O)₂]⁻.", "ωB97M-V": -0.49, "PBE0-D3(BJ)": -0.61, "r²SCAN-D4": -0.89, "LC-ωPBE-D3(BJ)": -0.45}, {"member": "Ru", "note": "[RuF(OH)₄(H₂O)]⁻ + H⁺ + e⁻ ⇌ [RuF(OH)₃(H₂O)₂]⁻. Its record lists a doubt.", "ωB97M-V": 0.49, "PBE0-D3(BJ)": 0.18, "r²SCAN-D4": -0.27, "LC-ωPBE-D3(BJ)": 0.38}], "agreement": {"margin": 0.05, "all methods": {"on_each_member's_sign": {"agree": 2, "disagree": 1}, "on_each_pair's_order": {"agree": 3, "disagree": 0}}, "PBE0-D3(BJ) against ωB97M-V": {"on_each_member's_sign": {"agree": 3, "disagree": 0}, "on_each_pair's_order": {"agree": 3, "disagree": 0}, "mean_difference": -0.217, "mean_absolute_difference_as_percent_of_the_mean_size": 42.5, "mean_absolute_difference_in_changes_between_members_as_percent_of_their_mean_size": 18.3}, "r²SCAN-D4 against ωB97M-V": {"on_each_member's_sign": {"agree": 2, "disagree": 1}, "on_each_pair's_order": {"agree": 3, "disagree": 0}, "mean_difference": -0.607, "mean_absolute_difference_as_percent_of_the_mean_size": 119.0, "mean_absolute_difference_in_changes_between_members_as_percent_of_their_mean_size": 34.6}, "LC-ωPBE-D3(BJ) against ωB97M-V": {"on_each_member's_sign": {"agree": 3, "disagree": 0}, "on_each_pair's_order": {"agree": 3, "disagree": 0}, "mean_difference": -0.01, "mean_absolute_difference_as_percent_of_the_mean_size": 12.4, "mean_absolute_difference_in_changes_between_members_as_percent_of_their_mean_size": 14.4}}}]}